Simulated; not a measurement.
{"formula": "Ca4Cu3Al", "space_group": "Pmm2", "property": "relaxed structure and formation energy", "method": {"name": "r²SCAN", "program": "dft", "known_error": "On alloys and other crystals with few anions or none in our tests, it missed measured formation enthalpies by 0.05 eV per atom and volumes by 1.5% on average. Its competing phases and elements may have used any of our builds. Put on one zero, their energies agreed within 0.13 meV per atom in nine of ten, but about one magnetic run in fifty ended in another state."}, "notes": ["A learned potential took the relaxation's first steps, and DFT finished it. No distortion of lower symmetry was looked for, except any that an order of spins or orbitals brings, so the crystal may be unstable against one.", "The hull is built from a list of measured and predicted phases of these elements, in the same method. Most of those were relaxed by a learned potential and then loosely by DFT, which in a few left the potential's cell as it was.", "In our tests the cohesive energies of 22 transition metals missed by 0.4 eV per atom on average, and a compound carries its elements' errors in proportion.", "The states at the Fermi level are averaged over about 0.1 eV.", "A label such as Ca1 counts that element's sites, in the structure's order.", "The formation energy is relative to fcc Ca, fcc Cu and fcc Al.", "Our list of phases has no other structure of this formula, so none was compared."], "structure": {"cell": {"a": 4.261, "b": 4.264, "c": 10.953}, "sites": [["Ca", "1a", 0, 0, 0], ["Ca", "1b", 0, 0.5, 0.301], ["Ca", "1c", 0.5, 0, 0.5085], ["Ca", "1d", 0.5, 0.5, 0.7839], ["Cu", "1a", 0, 0, 0.7003], ["Cu", "1b", 0, 0.5, 0.5919], ["Cu", "1c", 0.5, 0, 0.2069], ["Al", "1d", 0.5, 0.5, 0.0922]], "relaxed_in": "r²SCAN", "before_relaxation": {"source": "a calculated one from the Alexandria database", "space_group": "Pmm2", "cell": {"a": 4.208, "b": 4.337, "c": 10.996}, "sites": [["Ca", "1a", 0, 0, 0], ["Ca", "1b", 0, 0.5, 0.2997], ["Ca", "1c", 0.5, 0, 0.5072], ["Ca", "1d", 0.5, 0.5, 0.7845], ["Cu", "1a", 0, 0, 0.7028], ["Cu", "1b", 0, 0.5, 0.5882], ["Cu", "1c", 0.5, 0, 0.2056], ["Al", "1d", 0.5, 0.5, 0.0909]]}}, "values": {"formation_energy_eV_per_atom": -0.124, "energy_above_hull_meV_per_atom": 55, "cohesive_energy_eV_per_atom": 3.07, "band_gap_eV": 0.0, "states_at_fermi_level_per_eV_per_atom": 0.62, "unenhanced_sommerfeld_coefficient_mJ_per_K2_per_mol_of_atoms": 1.45, "density_g_per_cm3": 3.15, "volume_Å3_per_atom": 24.87, "magnetic_order": "none", "dimensions_of_bonding": 3, "is_polar": true, "nearest_neighbours_Å": {"Cu–Cu": 2.44, "Cu–Al": 2.47, "Ca–Cu": 2.99, "Ca–Al": 3.13}, "neighbours": {"Ca1": "3 Cu (2 at 3.11 and 1 at 3.28 Å), 4 Al at 3.18 Å and 6 Ca (4 at 3.83 and 2 at 3.93 Å)", "Ca2": "2 Al at 3.13 Å, 5 Cu at 3.19 Å and 4 Ca at 3.77 Å", "Ca3": "7 Cu (2 at 2.99, 4 at 3.15 and 1 at 3.30 Å) and 6 Ca (2 at 3.69 and 4 at 3.77 Å)", "Ca4": "6 Cu (2 at 2.99 and 4 at 3.15 Å), 1 Al at 3.38 Å and 6 Ca (2 at 3.69 and 4 at 3.83 Å)", "Cu1 and Cu2": "2 Cu at 2.44 Å (122° apart) and 7 Ca at 2.99 to 3.28 Å", "Cu3": "2 Al at 2.47 Å (119° apart) and 7 Ca (2 at 3.11, 4 at 3.19 and 1 at 3.30 Å)", "Al": "2 Cu at 2.47 Å (119° apart) and 7 Ca (2 at 3.13, 4 at 3.18 and 1 at 3.38 Å)"}, "lowest_mixture_of_other_formulas": [{"formula": "Ca3Cu4Al2", "space_group": "C2/m", "share_of_atoms": 0.508, "formation_energy_eV_per_atom": -0.261, "structure_is_from": "Alexandria"}, {"formula": "Ca2Cu", "space_group": "Pnma", "share_of_atoms": 0.448, "formation_energy_eV_per_atom": -0.084, "structure_is_from": "the Materials Project"}, {"formula": "Ca8Al3", "space_group": "P-1", "share_of_atoms": 0.044, "formation_energy_eV_per_atom": -0.185, "structure_is_from": "the Materials Project"}], "energy_above_that_mixture_meV_per_atom": 55}, "notes_on_the_results": {"notes": ["The relaxed crystal is itself among the listed phases, one from Alexandria.", "No lower state came from starting with parallel or opposed spins."]}, "run_times": {"relaxation_and_ground_state": ["The learned potential PET-MAD, first guess at the structure, which DFT may not use (8 atoms): 13 s on 4 vCPUs (AMD EPYC).", "r²SCAN single point, 8 runs (8 atoms): from 8 s (168 k-points, light settings) to 79 s (168 k-points, spin-polarised, light settings) on 4 vCPUs, summing to 5.8 min.", "r²SCAN single point, 2 runs (8 atoms): 8 s (432 k-points) and 11 s (168 k-points, spin-polarised, light settings) on 16 vCPUs (AMD EPYC).", "r²SCAN single point, 3 runs (8 atoms, 168 k-points, spin-polarised, light settings): 3 s each on one H100 GPU, summing to 9 s.", "r²SCAN relaxation (8 atoms, 196 k-points, 6 steps): 99 s on 4 vCPUs (AMD EPYC 7R43).", "r²SCAN single point with band energies (8 atoms, 240 k-points, bands at 207 k-points): 53 s on 4 vCPUs (Intel Xeon Platinum 8375C).", "Together these used 39 vCPU-minutes and 9 s of an H100."]}}